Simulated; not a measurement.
{"formula": "BaZn2(AsO4)2", "space_group": "P2_1/c", "property": "point defect", "of": {"defect": "N on O's site", "site": ["O", "4e", 0.2364, 0.08, 0.8174]}, "method": {"name": "DD-RSH-CAM supercell at one k-point, with the atoms held where r²SCAN left them after a search in PBEsol, and corrected for its size", "program": "VASP 6.6.1, with our DFT code for the band gap and the permittivities, and pydefect 0.10.1 for the correction", "known_error": "Four deep acceptors' levels were 0.4 to 1.2 eV deeper than measured."}, "notes": ["Each charge's spin was chosen at a k-point that splits degenerate levels, and in PBEsol unless another came close there, so a higher one may be the true one. Only the nearest neighbours are listed, so longer bonds may be left out.", "In our tests on nine oxides of Zn, Cd or main-group metals, DD-RSH-CAM's gap was always wider than the measured one, by 0.7 eV on average. So this gap may be too wide, and levels may lie nearer one edge or both than is given.", "The remaining notes are on the crystal's structure and ground state.", "The gap in r²SCAN is typically 20 to 30% too narrow, by our tests."], "caution": "Some of these results are doubtful; see the notes after them.", "values": {"host_band_gap_eV": 7.85, "stable_charges": [1, 0, -1], "transition_levels": [{"charges": "+1/0", "above_valence_band_eV": 2.75, "below_conduction_band_eV": 5.11}, {"charges": "0/-1", "above_valence_band_eV": 4.9, "below_conduction_band_eV": 2.95}]}, "structure": {"cell": {"a": 8.831, "b": 10.027, "c": 9.405, "beta": 91.41}, "sites": [["Ba", "4e", 0.2491, 0.0855, 0.1097], ["Zn", "4e", 0.0804, 0.6857, 0.0568], ["Zn", "4e", 0.4291, 0.0758, 0.7194], ["As", "4e", 0.0598, 0.0861, 0.7431], ["As", "4e", 0.4476, 0.7007, 0.067], ["O", "4e", 0.0093, 0.0638, 0.3076], ["O", "4e", 0.06, 0.1958, 0.6081], ["O", "4e", 0.0547, 0.6308, 0.6226], ["O", "4e", 0.2364, 0.08, 0.8174], ["O", "4e", 0.282, 0.6424, 0.0018], ["O", "4e", 0.4195, 0.1942, 0.5594], ["O", "4e", 0.4383, 0.6381, 0.6206], ["O", "4e", 0.4903, 0.1032, 0.2959]], "relaxed_in": "r²SCAN", "starting_structure": "a measured one from the Crystallography Open Database"}, "ground_state": {"method": "r²SCAN", "program": "our DFT code", "energy_above_hull_meV_per_atom": 0, "magnetic_order": "none"}, "notes_on_the_results": {"notes": ["Charges from +1 to −1 were calculated, in a supercell of 104 atoms whose images lie 12.7 Å apart. There, at one mean-value k-point, away from Γ, VASP relaxed twelve defect structures with PBEsol, and then, with r²SCAN, the best at each charge that the defect held. A relaxation stops, often at its first step in the second functional, once it is predicted to gain under 4 meV more in the first or 8 meV in the second, and that gain is counted. One that runs out of steps may have up to 50 meV left. The size correction (after Kumagai and Oba) uses a static permittivity of 7.2 to 7.5 by axis. Of three sites it is on the one that is lowest at a charge of −1, by 0.05 and 0.26 eV in PBEsol. Its other charges were started only there, and on another site its levels may differ. Of the eight sites that O has, only three were calculated.", "VASP then ran DD-RSH-CAM on three of the defect's structures and on the perfect cell, with the atoms held. Those are the states that were stable in r²SCAN or might become so, and the hybrid hasn't tested any other charge. The valence-band top is the perfect cell's highest level, moved by r²SCAN's step from its k-point to the true top, and the gap of 7.9 eV is DD-RSH-CAM's by our DFT code. DD-RSH-CAM's share of exact exchange falls from 100% at short range to 35% at long range, which is the inverse of the crystal's electronic permittivity, and is half way between at 0.4 Å.", "As the Fermi level rises through the gap, the defect's charge goes from +1 to 0, then −1. (+1/0) lies 2.75 eV above the valence-band top and 5.11 eV below the conduction-band bottom. (0/−1) lies 4.90 eV above the valence-band top and 2.95 eV below the conduction-band bottom.", "Counting from the valence-band top, the study from r²SCAN's energies, in HSE06's gap of 5.2 eV, has (+1/0) at 1.04 eV; (0/−1) at 2.81 eV. That puts (+1/0) 4.16 eV and (0/−1) 2.38 eV below HSE06's conduction-band bottom.", "At a charge of −1, it has 1 As at 1.70 Å and 1 Zn at 1.87 Å, where O had 1 As at 1.69 Å and 1 Zn at 1.96 Å. At a charge of 0, with one unpaired electron and 89% of the atoms' spin on one N, it has 1 As at 1.79 Å and 1 Zn at 1.93 Å, where O had 1 As at 1.69 Å and 1 Zn at 1.96 Å. At a charge of +1, with two unpaired electrons and 85% of the atoms' spin on one N, it has 1 As at 1.86 Å and 1 Zn at 2.01 Å, where O had 1 As at 1.69 Å and 1 Zn at 1.96 Å.", "At a charge of +1, DD-RSH-CAM leaves a force of 1.8 eV/Å, net of any in the perfect cell, on an atom, so that state might gain up to some tenths of an eV by relaxing."]}, "run_times": {"this_property": ["Our DFT code, r²SCAN DFPT permittivity and Born charges with their ground state (52 atoms, 16 k-points, further k-points of its own for the field's response): 74 s on 16 vCPUs (AMD EPYC).", "Our DFT code, RPA@r²SCAN dielectric matrix at one q-point with its ground state (52 atoms, 1 k-point, 3,473 empty bands, 100 eV screening cutoff): 4.2 min on 16 vCPUs (AMD EPYC).", "Our DFT code, DD-RSH-CAM single point (52 atoms, 8 k-points): 5.3 min on 32 vCPUs (AMD EPYC).", "Our DFT code, r²SCAN single point (52 atoms, 16 k-points): 13 s on 16 vCPUs (AMD EPYC).", "Our DFT code, HSE06 single point (52 atoms, 8 k-points): 4.2 min on 32 vCPUs (AMD EPYC).", "Our DFT code, r²SCAN single point with band energies (52 atoms, 24 k-points, bands at 4 k-points): 19 s on 16 vCPUs (AMD EPYC).", "Our DFT code, r²SCAN DFPT Γ-point phonons, permittivity and Born charges with their ground state (52 atoms, 16 k-points, further k-points of its own for the field's response): 4.8 min on 16 vCPUs (AMD EPYC).", "pydefect, finite-size charge corrections, 13 runs: 2 to 3 s each on 4 vCPUs (AMD EPYC), summing to 27 s.", "Its runs, timed or not, include those on the perfect crystal, and the semilocal search for the defect's structures."]}}